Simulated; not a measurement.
{"formula": "ZnSeO3", "space_group": "P2_1/c", "property": "lattice thermal conductivity", "of": {"temperature_K": 300}, "method": {"name": "the phonons' Boltzmann equation with three-phonon, four-phonon and isotope scattering, and wave-like tunnelling between branches, on forces from r²SCAN", "program": "The DFT code, phono3py 4.13 and FourPhonon 1.3, with our own scripts for the force constants", "known_error": "In our test of r²SCAN near 300 K on 44 crystals that are bonded in three dimensions, it lay typically 13% above single crystals' measured values and 50% above polycrystals', and one in ten was off by a factor of 2."}, "notes": ["The crystal is taken as perfectly ordered, and any mixing of its elements on one kind of site, as in a solid solution, would usually lower the conductivity, and greatly if their masses differ widely.", "The conductivity is a mean over directions, for the perfect lattice as it is at 0 K, whether or not that survives to this temperature.", "The force constants were fitted to the forces in 70 randomly displaced supercells, with Born charges found by perturbation theory with r²SCAN.", "The strongest bonds set the cubic forces' share, which says little of a loosely held atom.", "The carriers' medians are weighted by the heat that each mode carries, and that of the free path needn't be the product of the other two. These medians follow whichever modes still carry the heat, so more scattering can raise them.", "The carriers' speed along a direction is only its part that way, and the figures that name no direction are of the mean.", "Branches are counted from the lowest at each wavevector.", "The phonons' mesh has 315 wavevectors, and a listed mode's share of the heat is that of all its equivalent wavevectors together. The modes nearest Γ also stand for the longer waves that the mesh misses, so their shares, and those of the lowest frequencies, depend on the mesh.", "Tunnelling between branches is in the conductivity, and is left out of the shares of the heat and of the medians.", "An element's sites are numbered in the order in which the structure lists them.", "Wavevectors q are in the reciprocal axes of the conventional cell.", "The remaining notes are on the crystal's structure and ground state.", "The gap in r²SCAN is typically 20 to 30% too narrow, by our tests."], "caution": "The crystal's structure or ground state is in some doubt; see the notes after the results.", "structure": {"cell": {"a": 5.157, "b": 9.843, "c": 5.875, "beta": 107.19}, "sites": [["Zn", "4e", 0.2222, 0.1845, 0.3388], ["Se", "4e", 0.2943, 0.604, 0.6379], ["O", "4e", 0.0128, 0.7031, 0.5219], ["O", "4e", 0.2048, 0.5139, 0.8459], ["O", "4e", 0.4809, 0.2195, 0.6885]], "relaxed_in": "r²SCAN", "starting_structure": "a guess, made by putting other elements into another crystal's structure, and relaxing or resizing it with learned potentials"}, "values": {"conductivity_W_per_m_K": 3.0, "conductivity_by_axis_W_per_m_K": {"a": 3.0, "b": 2.4, "c": 2.8}, "principal_conductivities_W_per_m_K": [1.9, 2.4, 4.6], "isotopically_pure_conductivity_W_per_m_K": 3.0, "conductivity_in_100_nm_grains_W_per_m_K": 2.2, "conductivity_by_axis_within_one_100_nm_grain_W_per_m_K": {"a": 2.2, "b": 1.7, "c": 2.1}, "frequency_below_which_heat_is_carried_in_100_nm_grains_cm-1": {"50%": 52, "90%": 187}, "percent_of_heat_by_the_lowest_three_branches_in_100_nm_grains": 63, "lattice_thermal_diffusivity_mm2_per_s": 1.3, "isochoric_heat_capacity_MJ_per_m3_K": 2.24, "heat_carriers": {"median_free_path_nm": 26, "median_speed_km_per_s": 2.1, "median_lifetime_ps": 10, "percent_of_heat_capacity_that_carries_half_the_heat": 0.86}, "heat_carriers_along_the_best_direction": {"median_speed_km_per_s": 1.8, "median_lifetime_ps": 9.1, "percent_of_heat_capacity_that_carries_half_the_heat": 0.76}, "heat_carriers_along_the_worst_direction": {"median_speed_km_per_s": 1.3, "median_lifetime_ps": 13, "percent_of_heat_capacity_that_carries_half_the_heat": 0.39}, "frequency_below_which_heat_is_carried_cm-1": {"50%": 41, "90%": 141}, "percent_of_heat_by_frequency_cm-1": {"0 to 50": 60, "50 to 100": 24, "100 to 150": 6, "150 to 200": 3, "200 to 250": 1, "250 to 300": 1, "over 300": 5}, "percent_of_heat_by_branch": {"1": 24, "2": 30, "3": 19, "4": 4, "5": 3, "6": 1, "7 to 60": 19}, "modes_that_carry_the_most_heat": [{"branch": 2, "at": "q = (0, 1/5, 0)", "equivalent_wavevectors": 2, "frequency_cm-1": 18, "speed_km_per_s": 2.6, "lifetime_ps": 88, "percent_of_heat": 3.3}, {"branch": 2, "at": "q = (1/9, 0, 0)", "equivalent_wavevectors": 2, "frequency_cm-1": 20, "speed_km_per_s": 2.7, "lifetime_ps": 71, "percent_of_heat": 3.2}, {"branch": 3, "at": "q = (0, 1/5, 0)", "equivalent_wavevectors": 2, "frequency_cm-1": 26, "speed_km_per_s": 3.4, "lifetime_ps": 48, "percent_of_heat": 3.1}, {"branch": 3, "at": "q = (1/9, 0, 0)", "equivalent_wavevectors": 2, "frequency_cm-1": 40, "speed_km_per_s": 5.3, "lifetime_ps": 16, "percent_of_heat": 2.7}, {"branch": 2, "at": "q = (0, 0, 1/7)", "equivalent_wavevectors": 2, "frequency_cm-1": 22, "speed_km_per_s": 2.6, "lifetime_ps": 53, "percent_of_heat": 2.5}, {"branch": 1, "at": "q = (0, 0, 1/7)", "equivalent_wavevectors": 2, "frequency_cm-1": 20, "speed_km_per_s": 2.5, "lifetime_ps": 53, "percent_of_heat": 2.3}, {"branch": 2, "at": "q = (1/9, 0, −1/7)", "equivalent_wavevectors": 2, "frequency_cm-1": 21, "speed_km_per_s": 2.5, "lifetime_ps": 52, "percent_of_heat": 2.2}, {"branch": 2, "at": "q = (1/9, 1/5, −1/7)", "equivalent_wavevectors": 4, "frequency_cm-1": 28, "speed_km_per_s": 2.5, "lifetime_ps": 30, "percent_of_heat": 2.1}], "heat_capacity_weighted_anharmonic_linewidth_percent_of_frequency": 3.2, "cubic_forces_at_classical_thermal_displacements_percent_of_harmonic": 16, "four_phonon_percent_of_heat_carrying_phonons_scattering": 14, "tunnelling_percent_of_conductivity": 10}, "ground_state": {"method": "r²SCAN", "program": "dft", "energy_above_hull_meV_per_atom": 17, "magnetic_order": "none"}, "notes_on_the_results": {"notes": ["The direction of the lowest principal value lies 35° from c.", "The conductivity would be 16% higher without four-phonon scattering, and 1% lower in the relaxation-time approximation.", "Our own correction for the longest sound waves, which phono3py's mesh samples poorly, gives 14% of the conductivity.", "The grains' walls are taken to scatter every phonon. The conductivity in grains includes 0.31 W/(m K) of tunnelling, which was calculated again with the walls' scattering added to the modes' widths. The values by axis within one grain include tunnelling.", "Tunnelling isn't calculated again for the mean values without four-phonon scattering and with one isotope of each element, but is held at 0.31 W/(m K).", "By the fitted force constants, the lowest optical mode at Γ is 57 cm⁻¹, moving the atoms mostly along a, with 44% of its kinetic energy on Zn, 29% on O (16% on O1 and 12% on O3) and 28% on Se; and the lowest mode of the waves that double the cell, at q = (0, 1/2, 0), is 32 cm⁻¹, with 40% of its kinetic energy on Zn, 34% on Se and 26% on O. Under 40 cm⁻¹ the fit can be off by tens of cm⁻¹, and can hide a weak instability. A mode can be low because its atoms are heavy, so these shares needn't show which atom is held most loosely.", "A separate calculation of its harmonic spectrum, by frozen waves, found no imaginary mode at its own wavevectors.", "The remaining notes are on the crystal's structure and ground state.", "The crystal's relaxation moved far from the starting structure.", "The crystal lies 17 meV per atom above another structure of this formula, a measured one (COD 9017370) in space group Pbca."]}, "run_times": {"this_property": ["Drawing of randomly displaced supercells: 2 s on 4 vCPUs (AMD EPYC).", "r²SCAN single point, 68 runs: from 5 s (60 atoms, 6 k-points) to 64 s (100 atoms, 6 k-points) on 16 vCPUs, summing to 21 min.", "r²SCAN single point, 6 runs (60 atoms, 4 k-points): 34 to 38 s each on 4 vCPUs (Intel Xeon), summing to 3.7 min.", "r²SCAN DFPT permittivity and Born charges with their ground state (20 atoms, 40 k-points, further k-points of its own for the field's response): 12 s on 16 vCPUs (AMD EPYC).", "phono3py and FourPhonon, phonon Boltzmann transport with three-phonon scattering and randomly sampled four-phonon processes, after a fit of force constants to given forces (20 atoms, 315 three-phonon q-points): 6.0 min on 16 vCPUs (AMD EPYC).", "Together these used 7.5 vCPU-hours."]}}